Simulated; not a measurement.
{"formula": "Ag5IF4", "space_group": "C2/m", "property": "relaxed structure and formation energy", "method": {"name": "r²SCAN", "program": "dft", "known_error": "On oxides and halides in our tests, it missed measured formation enthalpies by 0.07 eV per atom and volumes by 1% on average. Its competing phases and elements may have used any of our builds. Put on one zero, their energies agreed within 0.13 meV per atom in nine of ten, but about one magnetic run in fifty ended in another state."}, "notes": ["A learned potential took the relaxation's first steps, and DFT finished it. No distortion of lower symmetry was looked for, except any that an order of spins or orbitals brings, so the crystal may be unstable against one.", "The values with spin–orbit coupling rest on a further run, with no atom moved. All the others leave it out.", "The hull is built from a list of measured and predicted phases of these elements, in the same method. Most of those were relaxed by a learned potential and then loosely by DFT, which in a few left the potential's cell as it was.", "In our tests the cohesive energies of 22 transition metals missed by 0.4 eV per atom on average, and a compound carries its elements' errors in proportion.", "A label such as Ag1 counts that element's sites, in the structure's order.", "The formation energy is relative to fcc Ag, solid I₂ and F₂ molecules.", "Our list of phases has no other structure of this formula, so none was compared.", "r²SCAN puts Cu's and Ag's filled d levels too high, so such a compound's gap is typically 1 to 2 eV too narrow, and can close."], "caution": "Some of these results are doubtful; see the notes after them.", "values": {"formation_energy_eV_per_atom": -0.986, "energy_above_hull_meV_per_atom": 10, "cohesive_energy_eV_per_atom": 2.9, "band_gap_eV": 0.45, "gap_is_direct": false, "least_direct_gap_eV": 0.48, "density_g_per_cm3": 7.45, "volume_Å3_per_atom": 16.55, "magnetic_order": "none", "formation_energy_with_spin_orbit_eV_per_atom": -0.98, "band_gap_with_spin_orbit_eV": 0.4, "least_direct_gap_with_spin_orbit_eV": 0.44, "dimensions_of_bonding": 3, "is_polar": false, "nearest_neighbours_Å": {"Ag–F": 2.2, "Ag–I": 2.87}, "neighbours": {"Ag1": "6 F (2 at 2.20 and 4 at 2.69 Å, the nearest two 180° apart) and 6 Ag (2 at 3.14 and 4 at 3.18 Å) [AgF₆ octahedron, uneven bonds, angles 77 to 103°]", "Ag2": "5 F (1 at 2.34, 2 at 2.45 and 2 at 2.69 Å), 1 I at 2.87 Å and 4 Ag (1 at 3.06, 1 at 3.14 and 2 at 3.18 Å) [AgF₅I octahedron, uneven bonds, angles 76 to 111°]", "Ag3": "3 F (2 at 2.42 and 1 at 2.47 Å), 3 I (2 at 3.02 and 1 at 3.07 Å) and 3 Ag (1 at 3.06 and 2 at 3.07 Å) [1 more F at 3.11 Å]", "I": "8 Ag (2 at 2.87, 4 at 3.02 and 2 at 3.07 Å)", "F1": "5 Ag (1 at 2.20, 2 at 2.42 and 2 at 2.69 Å)", "F2": "6 Ag at 2.34 to 2.69 Å"}, "lowest_mixture_of_other_formulas": [{"formula": "AgF", "space_group": "P6_3/mmc", "share_of_atoms": 0.6, "formation_energy_eV_per_atom": -1.159, "structure_is_from": "our own calculations"}, {"formula": "Ag2IF", "space_group": "P2_1/m", "share_of_atoms": 0.4, "formation_energy_eV_per_atom": -0.752, "structure_is_by_analogy": true}], "energy_above_that_mixture_meV_per_atom": 10}, "structure": {"cell": {"a": 9.719, "b": 4.046, "c": 9.72, "beta": 119.98}, "sites": [["Ag", "2a", 0, 0, 0], ["Ag", "4i", 0.2094, 0, 0.8373], ["Ag", "4i", 0.3594, 0, 0.626], ["I", "2c", 0, 0, 0.5], ["F", "4i", 0.173, 0, 0.2561], ["F", "4i", 0.3985, 0, 0.1086]], "relaxed_in": "r²SCAN", "before_relaxation": {"source": "a calculated one from the Alexandria database", "space_group": "C2/m", "cell": {"a": 10.608, "b": 4.043, "c": 9.39, "beta": 118.86}, "sites": [["Ag", "2a", 0, 0, 0], ["Ag", "4i", 0.2067, 0, 0.8319], ["Ag", "4i", 0.3662, 0, 0.6217], ["I", "2c", 0, 0, 0.5], ["F", "4i", 0.1819, 0, 0.2678], ["F", "4i", 0.3988, 0, 0.0995]]}}, "notes_on_the_results": {"notes": ["With a gap as narrow as this crystal's, r²SCAN can put the wrong valley lowest, as it does in Ge.", "Through its 6 F, Ag1 shares edges with 12 Ag, and corners with 4 Ag (Ag–F–Ag 170°). Through its 1 I and 5 F, Ag2 shares a face with 1 Ag, edges with 9 Ag, and corners with 9 Ag (Ag–I/F–Ag 105 to 180°). Through its 3 I and 3 F, Ag3 shares a face with 1 Ag, edges with 9 Ag, and corners with 13 Ag (Ag–I/F–Ag 105 to 180°).", "The AgF in the mixture lies 20 meV per atom below a measured form, which is in space group Fm-3m (COD 9008598).", "No lower state came from starting with parallel or opposed spins.", "The band gap is indirect, from the zone-boundary point k = (0, 0, 0.5) to Γ. The least direct gap lies at Γ. Here k is in the reciprocal axes of the conventional cell.", "Spin–orbit coupling changes the gap by at most a third, and on average narrows the direct gaps by under a third of the least one, so the bands are taken not to be inverted by it."]}, "run_times": {"relaxation_and_ground_state": ["The learned potential PET-MAD, first guess at the structure, which DFT may not use (10 atoms): 19 s on 4 vCPUs (Intel Xeon).", "r²SCAN single point, 7 runs (10 atoms): from 7 s (100 k-points) to 32 s (320 k-points) on 4 vCPUs, summing to 2.1 min.", "r²SCAN relaxation (10 atoms, 120 k-points, 7 steps): 27 s on 4 vCPUs (Intel Xeon 6975P-C).", "r²SCAN single point with band energies, 2 runs (10 atoms, 128 k-points): 16 s (bands at 21 k-points) and 38 s (bands at 237 k-points) on 4 vCPUs (Intel Xeon 6975P-C).", "r²SCAN+SOC single point with band energies, 2 runs (10 atoms, 100 k-points): 66 s (with a search for the band edges over many further k-points) and 77 s (bands at 11 k-points) on 4 vCPUs.", "Together these used 25 vCPU-minutes."]}}